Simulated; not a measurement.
{"formula": "Ti4VCo3", "space_group": "Pmmm", "property": "orbital make-up of the electronic states", "method": {"name": "r²SCAN, with Löwdin's projections of the states", "program": "our DFT code", "known_error": "In our tests on 61 crystals, our DFT code and VASP agreed within 0.05 eV on a centre and 1 point on a share nine times in ten, but another choice of orbitals often changes a share by 10 to 60% of itself, and typically moves a centre by 0.1 eV, or by 0.3 for an early metal's d and 0.7 for a metal's p."}, "notes": ["Our DFT code projects the states on free atoms' orbitals, made orthogonal by Löwdin's method, and our own script averages over energy, so counts and shares are approximate.", "A shell's centre is the mean energy of the middle 80% of its filled states, over all its element's atoms, and its marks are the means around their 10% and 90% points. Its count includes its share of the bonds, so a formally empty shell has one too.", "Energies are from the Fermi level, and states are counted down to −12 eV, or −17 for Ti 3d and V 3d. A shell may have gaps between its marks, so its centre is a mean and needn't be a level. Weight in a distant band can pull a mark far out, and the centre too.", "Densities of states are of both spins, and are converged to about 5%, except beside narrow peaks and in dips. Those at the Fermi level are averaged over about 0.1 eV, so beside a steep edge they take in its tail.", "The rest of the states lies in shells that aren't named, such as most elements' outer s, or in no orbital, as between the atoms. Most metals' empty p shells aren't projected on, so their neighbours' counts and shares take in part of that weight.", "The remaining notes are on the crystal's structure and ground state.", "r²SCAN puts the magnetic metals Cr, Fe and Co too low in energy beside many of their compounds, so one that has been made can seem unstable, most of all where that element is among its competing phases.", "r²SCAN can give a metal moments that are too large, or that the real one lacks, and can choose the wrong order."], "structure": {"cell": {"a": 3.042, "b": 4.26, "c": 8.568}, "sites": [["Ti", "1a", 0, 0, 0], ["Ti", "1c", 0, 0, 0.5], ["Ti", "2r", 0, 0.5, 0.2583], ["V", "1f", 0.5, 0.5, 0], ["Co", "1h", 0.5, 0.5, 0.5], ["Co", "2s", 0.5, 0, 0.2521]], "relaxed_in": "r²SCAN", "starting_structure": "a calculated one from the Alexandria database"}, "values": {"filled_shells": {"Ti 3d": {"electrons_per_atom": 3.0, "centre_eV": -2.05, "lower_mark_eV": -3.8, "upper_mark_eV": -0.5}, "V 3d": {"electrons_per_atom": 4.0, "centre_eV": -1.62, "lower_mark_eV": -3.2, "upper_mark_eV": -0.5}, "Co 3d": {"electrons_per_atom": 7.8, "centre_eV": -2.51, "lower_mark_eV": -3.8, "upper_mark_eV": -1.3}}, "states_at_the_fermi_level_per_eV_per_atom": 0.67, "mean_states_per_eV_per_atom_in_ranges_from_the_fermi_level": {"−1.5 to 0 eV": 0.97, "−0.3 to 0 eV": 0.6, "0 to 0.3 eV": 0.73, "0 to 1.5 eV": 1.22}, "shares_at_the_fermi_level_percent": {"Ti 3d": 59, "V 3d": 14, "Co 3d": 11, "the rest": 16}, "states_at_the_fermi_level_per_eV_per_atom_of_its_element": {"Ti 3d": 0.79, "V 3d": 0.75, "Co 3d": 0.2}}, "ground_state": {"method": "r²SCAN", "program": "our DFT code", "energy_above_hull_meV_per_atom": 32, "magnetic_order": "ferrimagnetic"}, "notes_on_the_results": {"notes": ["Within 1.5 eV of the Fermi level the density of states, per eV and atom and averaged over about 0.1 eV, is highest (2.21) at +1.30 eV. Within 1.5 eV of the Fermi level it is lowest (0.59) at −0.20 eV."]}, "run_times": {"this_property": ["Our DFT code, r²SCAN single point with density of states (8 atoms, 384 k-points, 2,816-point k-mesh for the density of states, spin-polarised): 64 s on 16 vCPUs (AMD EPYC)."]}}